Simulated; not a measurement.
{"formula": "NaSbS2", "space_group": "C2/c", "property": "relaxed structure and ground state", "method": {"name": "BLYP", "program": "dft", "in_general": "The crystal is relaxed with density functional theory in a plane-wave PAW code, using BLYP, a GGA functional, with spin. DFT starts from a learned potential's guess (PET-MAD or PET-OMat) where that lies near the starting structure, and from the starting structure too where the guess goes far. A few collinear magnetic orders are tried wherever a moment survives, and the relaxation keeps the starting symmetry unless such an order lowers it. All this is at 0 K, for perfectly ordered crystals, without zero-point energy, spin–orbit coupling, a Hubbard U or long-range dispersion forces.", "caveats": ["It was published in P-1, but has C2/c within 0.1 Å."]}, "values": {"volume_Å3_per_atom": 27.04, "density_g_per_cm3": 3.21, "formation_energy_eV_per_atom": -0.725, "band_gap_eV": 1.26, "least_direct_gap_eV": 1.31, "magnetic_order": "none"}, "structure": {"cell": {"a": 8.45, "b": 8.758, "c": 7.076, "beta": 124.3}, "sites": [["Na", "4e", 0, 0.1313, 0.25], ["Sb", "4e", 0, 0.5912, 0.25], ["S", "8f", 0.2214, 0.4085, 0.2388]], "relaxed_in": "BLYP", "starting_structure": "a measured one from the Crystallography Open Database", "before_relaxation": {"space_group": "P-1", "cell": {"a": 5.825, "b": 5.828, "c": 6.833, "alpha": 113.46, "beta": 113.48, "gamma": 90.07}, "sites": [["Na", "2i", 0.1338, 0.3684, 0.2495], ["Sb", "2i", 0.3972, 0.1027, 0.75], ["S", "2i", 0.1907, 0.8681, 0.2594], ["S", "2i", 0.3681, 0.6909, 0.7601]]}}, "measured": ["Measured at an unlisted temperature, in space group P-1: a = 5.825 Å, b = 5.828 Å, c = 6.833 Å, α = 113.46°, β = 113.48° and γ = 90.07° (Zhurnal Strukturnoi Khimii 20, 148, 1979; COD 1530128). The relaxed volume is 12.9% larger. The relaxed crystal is more symmetric than the measured one: its cell's shape differs by strains of up to 2.0%, and its atoms are displaced by up to 0.10 Å."], "notes_on_the_results": {"notes": ["Relaxed NaSbS₂: space group C2/c, 8 atoms in the primitive cell, 27.04 Å³ per atom, 3.21 g/cm³", "The crystal began in space group P-1 with 8 atoms in the primitive cell, and ended within 0.03 Å of this higher symmetry.", "Neighbours: Na has 6 S (4 at 3.02 and 2 at 3.09 Å) [NaS₆ octahedron, angles 77 to 100°]. Sb has 4 S (2 at 2.50 and 2 at 2.86 Å, the nearest two 100° apart) [SbS₄, with angles of 87, 93, 100 and 180°]. S has 2 Sb at 2.50 and 2.86 Å and 3 Na (2 at 3.02 and 1 at 3.09 Å). The shortest Sb–Sb distance is 3.88 Å.", "Formation energy: −0.725 eV per atom, from bcc Na (space group Im-3m), rhombohedral Sb (space group R-3m) and orthorhombic S₈ (space group Fddd).", "Magnetism: no moments survive from a start with parallel spins.", "Band gap (BLYP): 1.26 eV, indirect, from the zone-boundary point k = (0, 1, 0) to a point near k = (0.98, 0, −0.66). The least direct gap is 1.31 eV, at the zone-boundary point k = (0, 1, 0). Here k is in the reciprocal axes of the conventional cell."]}, "run_times": {"this_calculation": ["BLYP single point (8 atoms, 4×4×4 k-mesh, spin-polarised): 13 s on 4 vCPUs (AMD EPYC).", "BLYP relaxation (8 atoms, 4×4×4 k-mesh, 10 steps): 19 s on 4 vCPUs (AMD EPYC).", "BLYP relaxation (8 atoms, 180 k-points, 8 steps): 40 s on 16 vCPUs (AMD EPYC).", "BLYP single point with band energies, 6 runs (8 atoms, 48 k-points): from 6 s (bands at 30 k-points) to 15 s (bands at 198 k-points) on 4 vCPUs, summing to 51 s.", "Together these used 16 vCPU-minutes."]}}